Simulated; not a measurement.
{"formula": "AgHg2AlTe4", "space_group": "I-42m", "property": "Seebeck coefficient against doping and temperature", "of": {"carriers": "holes"}, "method": {"name": "Boltzmann equation at a constant relaxation time, on HSE06's bands with spin–orbit coupling, as our own script fitted them to its levels and r²SCAN's", "program": "The DFT code and BoltzTraP2 26.3.1", "known_error": "In our tests on 16 doped crystals with gaps under 1 eV in r²SCAN, it missed 66 measured coefficients by 20 μV/K in the median, and nine in ten by under 70."}, "notes": ["BoltzTraP2 interpolated the bands from 134 k-points that symmetry leaves distinct, and misses further points near the edges by about 1 meV.", "Each mass is that of one parabolic band with as many holes and the same conductivity or Seebeck coefficient. Those are of the holes alone, and count the undoped crystal's own among them.", "The values without an axis are for grains of all orientations side by side.", "While one sign of carrier conducts, the coefficient depends on how the relaxation time changes with energy, and not on its length. The second set of values has scattering in proportion to the density of states, which in doped crystals missed measurements by more, nearly always falling short, and sometimes had the wrong sign.", "The highest power factor is sought among the dopings of 10¹⁷ to 10²¹ per cm³ that give the coefficient the carriers' own sign, and leave the Fermi level within 0.5 eV of the gap.", "Doping only moves the Fermi level in the static crystal's bands, which is crude at 10²¹ per cm³. Phonon drag and polarons are left out, and whether the crystal can be so doped or so heated isn't calculated.", "The remaining notes are on the crystal's structure and ground state.", "The ground state's two gaps alone don't show whether spin–orbit coupling has inverted the bands.", "r²SCAN+rVV10 puts Cu's and Ag's filled d levels too high, so such a compound's gap is typically 0.6 to 1.1 eV too narrow, and can close.", "With spin–orbit coupling a gap in r²SCAN+rVV10 is usually too narrow, unless the bands are inverted, so it needn't be nearer the real one than the gap without."], "caution": "Some of these results are doubtful; see the notes after them.", "values": {"net_doping_per_cm3": [1e+18, 1e+19, 1e+20, 1e+21], "seebeck_coefficient_microvolt_per_K": {"300 K": [470, 275, 108, 32], "600 K": [563, 367, 182, 63], "900 K": [456, 423, 235, 89]}, "seebeck_coefficient_with_scattering_by_density_of_states_microvolt_per_K": {"300 K": [416, 224, 70, 7], "600 K": [486, 309, 128, 17], "900 K": [-370, 304, 170, 29]}, "seebeck_coefficient_by_axis_microvolt_per_K": {"a": {"300 K": [471, 276, 108, 32], "600 K": [564, 367, 182, 62], "900 K": [446, 422, 234, 86]}, "c": {"300 K": [468, 273, 108, 32], "600 K": [563, 367, 182, 66], "900 K": [475, 425, 236, 95]}}, "conductivity_over_relaxation_time_1e18_per_ohm_m_s": {"300 K": [0.052, 0.52, 5.0, 39], "600 K": [0.049, 0.49, 4.8, 38], "900 K": [0.054, 0.46, 4.5, 36]}, "conductivity_over_relaxation_time_by_axis_1e18_per_ohm_m_s": {"a": {"300 K": [0.05, 0.5, 4.9, 38], "600 K": [0.048, 0.48, 4.7, 37], "900 K": [0.053, 0.45, 4.4, 35]}, "c": {"300 K": [0.055, 0.55, 5.3, 41], "600 K": [0.052, 0.52, 5.0, 41], "900 K": [0.057, 0.49, 4.7, 39]}}, "undoped_seebeck_coefficient_microvolt_per_K": {"600 K": -444, "900 K": -290}, "undoped_seebeck_coefficient_with_scattering_by_density_of_states_microvolt_per_K": {"600 K": -601, "900 K": -394}, "undoped_seebeck_coefficient_by_axis_microvolt_per_K": {"a": {"600 K": -457, "900 K": -301}, "c": {"600 K": -416, "900 K": -268}}, "undoped_conductivity_over_relaxation_time_1e18_per_ohm_m_s": {"600 K": 0.0027, "900 K": 0.051}, "undoped_conductivity_over_relaxation_time_by_axis_1e18_per_ohm_m_s": {"a": {"600 K": 0.0027, "900 K": 0.053}, "c": {"600 K": 0.0025, "900 K": 0.048}}, "undoped_carriers_of_each_sign_per_cm3": {"600 K": 7500000000000000.0, "900 K": 1.7e+17}, "fermi_level_below_the_valence_band_top_eV": {"300 K": [-0.07, -0.01, 0.09, 0.36], "600 K": [-0.21, -0.09, 0.06, 0.35], "900 K": [-0.36, -0.18, 0.01, 0.33]}, "conductivity_mass_in_electron_masses": {"300 K": [0.55, 0.55, 0.56, 0.72], "600 K": [0.57, 0.57, 0.59, 0.74], "900 K": [0.61, 0.61, 0.63, 0.78]}, "seebeck_mass_in_electron_masses": {"300 K": [0.83, 0.83, 0.85, 1.1], "600 K": [0.86, 0.87, 0.88, 1.1], "900 K": [0.91, 0.91, 0.93, 1.0]}, "highest_power_factor_over_relaxation_time_1e10_W_per_m_K2_s": {"300 K": 6.0, "600 K": 17, "900 K": 31}, "doping_at_that_power_factor_per_cm3": {"300 K": 7e+19, "600 K": 2e+20, "900 K": 4e+20}, "seebeck_coefficient_at_that_power_factor_microvolt_per_K": {"300 K": 129, "600 K": 129, "900 K": 131}, "gap_of_these_bands_eV": 0.74}, "structure": {"cell": {"a": 6.433, "c": 12.531}, "sites": [["Ag", "2a", 0, 0, 0], ["Hg", "4d", 0, 0.5, 0.25], ["Al", "2b", 0, 0, 0.5], ["Te", "8i", 0.2401, 0.2401, 0.3834]], "relaxed_in": "r²SCAN+rVV10", "starting_structure": "a calculated one from the Alexandria database"}, "ground_state": {"method": "r²SCAN+rVV10", "program": "dft", "energy_above_hull_meV_per_atom": 2, "magnetic_order": "none"}, "notes_on_the_results": {"notes": ["The bands are r²SCAN's, corrected by a fit to HSE06's own levels at 35 k-points. Near the edges the fit misses a point that is left out of it by about 2 meV, on average.", "The bands have a gap of 0.74 eV, against a gap of 0.35 eV in r²SCAN with spin–orbit coupling. HSE06 was made self-consistent on a thin k-mesh, which can widen a narrow gap by about 0.05 eV.", "Within 0.3 eV of their top, the valence bands have maxima at Γ (one valley, shared by 2 bands).", "The undoped crystal's own electrons and holes change the coefficient by 10 μV/K or more up to 10¹⁸ per cm³ at 900 K, and the second set's often at heavier doping and lower temperature too. Those values hang on the gap, and on giving electrons and holes the same relaxation time.", "The undoped values hang on the gap, and the coefficient above all on the assumption that electrons and holes have the same relaxation time. At 600 K they hold only for a perfect crystal, since a real one's defects can outnumber so few carriers. At 300 K the gap is too wide for the sums to give them."]}, "run_times": {"this_property": ["r²SCAN single point, 2 runs (8 atoms): 5 s (32 k-points) and 15 s (147 k-points) on 4 vCPUs (AMD EPYC).", "r²SCAN single point with band energies, 2 runs (8 atoms, 5×5×5 k-mesh): 15 s (bands at 3 k-points) and 24 s (bands at 61 k-points) on 4 vCPUs (AMD EPYC).", "r²SCAN+SOC single point with band energies, 4 runs (8 atoms, 75 k-points): from 17 s (bands at 17 k-points) to 40 s (bands at 59 k-points) on 16 vCPUs (AMD EPYC), summing to 1.9 min.", "r²SCAN+SOC single point with band energies (8 atoms, 75 k-points, bands at 5 k-points): 36 s on 4 vCPUs (AMD EPYC).", "Gaussian-process model of a hybrid's correction to the bands, 3 runs: 1 to 2 s each on 4 vCPUs (AMD EPYC), summing to 4 s.", "HSE06+SOC single point with band energies, 2 runs (8 atoms, 16 k-points, light settings): 4.4 min (bands at 12 k-points) and 4.5 min (bands at 18 k-points) on 16 vCPUs (AMD EPYC).", "BoltzTraP2, band interpolation and Boltzmann transport (8 atoms, 8 bands, 134 irreducible k-points): 7 s on 4 vCPUs (AMD EPYC).", "BoltzTraP2, band interpolation and search for valleys (8 atoms, 8 bands, 134 irreducible k-points): 7 s on 4 vCPUs (AMD EPYC).", "Together these used 3.0 vCPU-hours."]}}